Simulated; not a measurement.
{"formula": "YInS3", "space_group": "P2_1/m", "property": "electronic permittivity and Born charges", "method": {"name": "HSE06 perturbation theory, with the ions held, on the structure from r²SCAN+rVV10", "program": "dft", "known_error": "In our tests of HSE06 on 19 crystals without moments, the electronic permittivity was typically 2% from the measured one, and at worst 35% too low."}, "notes": ["The indices and the reflectance, at normal incidence, hold well below the gap and above the vibrations, and the polarisability is by Clausius and Mossotti's relation. A single permittivity is a mean over directions, and the single index and the reflectance follow from the mean electronic permittivity. The principal indices are listed lowest first, and the birefringence is their spread.", "Tensors have x along a and y in the plane of a and b, and a Born tensor is that of the atom at its site's listed position, with a row for each direction of the field. An element's sites are numbered in the structure's order.", "The structure's stability wasn't tested in HSE06.", "The remaining notes are on the crystal's structure and ground state.", "The gap in r²SCAN+rVV10 is typically 20 to 30% too narrow, by our tests."], "structure": {"cell": {"a": 6.703, "b": 4.049, "c": 10.337, "beta": 103.45}, "sites": [["Y", "2e", 0.0178, 0.25, 0.334], ["In", "2e", 0.479, 0.25, 0.8231], ["S", "2e", 0.2149, 0.25, 0.5923], ["S", "2e", 0.6863, 0.25, 0.107], ["S", "2e", 0.8098, 0.25, 0.7706]], "relaxed_in": "r²SCAN+rVV10", "starting_structure": "a calculated one from the Alexandria database"}, "values": {"electronic_permittivity": 5.04, "refractive_index": 2.24, "principal_refractive_indices": [2.222, 2.25, 2.261], "birefringence": 0.039, "reflectance_below_the_gap": 0.147, "electronic_polarisability_Å3_per_formula_unit": 18.7, "electronic_permittivity_tensor": [[5.02, 0, 0.09], [0, 5.06, 0], [0.09, 0, 5.02]], "born_charges_e": [{"site": "Y", "mean": 3.66, "tensor": [[3.13, 0, -0.26], [0, 4.18, 0], [0.23, 0, 3.66]]}, {"site": "In", "mean": 3.3, "tensor": [[3.28, 0, 0.54], [0, 3.0, 0], [0.21, 0, 3.62]]}, {"site": "S1", "mean": -2.49, "tensor": [[-1.99, 0, -0.54], [0, -2.21, 0], [-0.5, 0, -3.26]]}, {"site": "S2", "mean": -2.23, "tensor": [[-1.56, 0, -0.62], [0, -2.52, 0], [-0.65, 0, -2.62]]}, {"site": "S3", "mean": -2.23, "tensor": [[-2.86, 0, 0.88], [0, -2.45, 0], [0.73, 0, -1.39]]}]}, "ground_state": {"method": "r²SCAN+rVV10", "program": "dft", "energy_above_hull_meV_per_atom": 81, "magnetic_order": "none"}, "run_times": {"this_property": ["HSE06 single point (10 atoms, 18 k-points): 14 s on 16 vCPUs (AMD EPYC).", "HSE06 DFPT permittivity and Born charges with their ground state (10 atoms, 18 k-points, further k-points of its own for the field's response): 3.5 min on 16 vCPUs (AMD EPYC).", "Together these used 60 vCPU-minutes."]}}